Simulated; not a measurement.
{"formula": "MnScF7", "space_group": "P2_1", "property": "magnetic ground state among collinear orders", "method": {"name": "r²SCAN+U (U = 1.7 eV on Mn)", "program": "dft", "known_error": "On oxides and halides with a U in our tests, it told rightly whether a magnet has a net moment or is an antiferromagnet in 158 of 184, missed measured ordered moments by 0.3 μB on average, and gave an order to 10 of 11 that really have none. Its competing phases and elements may have used one too. Put on one zero, their energies agreed within 0.13 meV per atom in nine of ten, but about one magnetic run in fifty ended in another state."}, "notes": ["The moments are spins alone, and a site's is that within a sphere whose radius is about 0.4 of its atom's shortest bond.", "A label such as F1 counts that element's sites, in the structure's order.", "In our tests on five chlorides and bromides, the gap in r²SCAN with a U was up to 1.5 eV too narrow. We have tested no fluoride, whose gap may be several eV too narrow."], "caution": "Some of these results are doubtful; see the notes after them.", "structure": {"cell": {"a": 5.523, "b": 5.192, "c": 7.9, "beta": 107.87}, "sites": [["Mn", "2a", 0.1562, 0, 0.2721], ["Sc", "2a", 0.3765, 0.0069, 0.7981], ["F", "2a", 0.0812, 0.9878, 0.0411], ["F", "2a", 0.036, 0.214, 0.731], ["F", "2a", 0.1217, 0.6986, 0.7435], ["F", "2a", 0.2297, 0.001, 0.5146], ["F", "2a", 0.3514, 0.2863, 0.2848], ["F", "2a", 0.432, 0.7968, 0.2992], ["F", "2a", 0.4687, 0.2759, 0.9921]], "relaxed_in": "r²SCAN+U (U = 1.7 eV on Mn)", "starting_structure": "a guess, made by putting other elements into another crystal's structure, and relaxing or resizing it with learned potentials"}, "values": {"magnetic_order": "antiferromagnetic", "kind_of_order_is_decided_in_this_method": true, "net_moment_μB_per_formula_unit": 0.0, "site_moments_μB": {"Mn": [2.41, -2.41], "F1": [0.05, -0.05]}, "list_of_orders": [{"order": "the ground state's order (spins opposed in none of the Mn–Mn pairs at 4.86 Å, none at 5.07 Å, all at 5.15 Å, none at 5.19 Å and all at 5.52 Å)", "energy_meV_per_magnetic_atom": -0.7}, {"order": "spins opposed in all of the Mn–Mn pairs at 4.86 Å, none at 5.07 Å, all at 5.15 Å, none at 5.19 Å and all at 5.52 Å", "energy_meV_per_magnetic_atom": -0.6}, {"order": "spins opposed in half of the Mn–Mn pairs at 4.86 Å, half at 5.07 Å, half at 5.15 Å, all at 5.19 Å and all at 5.52 Å", "energy_meV_per_magnetic_atom": -0.6}, {"order": "spins opposed in none of the Mn–Mn pairs at 4.86 Å, all at 5.07 Å, all at 5.15 Å, none at 5.19 Å and none at 5.52 Å", "energy_meV_per_magnetic_atom": -0.5}, {"order": "parallel spins", "energy_meV_per_magnetic_atom": 0}]}, "ground_state": {"method": "r²SCAN+U", "program": "dft", "energy_above_hull_meV_per_atom": 0}, "notes_on_the_results": {"notes": ["By their coarse meshes of k-points, the list's energies can be several meV off.", "The lowest orders that were compared lie within 1 meV per magnetic atom of each other, so in this method the crystal would order only below about 10 K, if at all, unless other pairs of spins couple more strongly.", "Spins are parallel out to 5.07 Å, and opposed in all of the Mn–Mn pairs at 5.15 Å and in none at 5.19 Å. The spins form (1 0 −1) layers 1.2 to 3.9 Å apart, two up and two down.", "This is the lowest state found from 11 collinear starts. The list's distances and energies, per Mn, are from rougher runs with fewer k-points, on the structure relaxed from parallel spins. With the full k-points, and relaxed only where that promised a gain, this state lies 0.7 meV per Mn below parallel spins. Relaxing this order promised next to no gain, so its structure is the one to which the parallel start relaxed. The list leaves out further states, from −0.5 up."]}}